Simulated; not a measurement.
{"formula": "KNaLiI3", "space_group": "P2_1/m", "property": "Bader charges", "method": {"name": "r²SCAN+rVV10, with Bader's analysis of the density", "program": "our DFT code", "known_error": "In our tests on over 100 crystals, our DFT code's and VASP's mean charges of an element differed by 0.01 e in the median, and by about 0.3 e at most, in perchlorates, where our DFT code's match a calculation with all the electrons."}, "notes": ["A Bader charge is not an oxidation state: in a salt it's usually smaller, and in an alloy it also counts how the atoms share the space.", "Our own script averages the atoms' charges, and gives any maximum of the density on a bond between two like atoms of a non-metal or metalloid to those atoms.", "The values leave out spin–orbit coupling.", "The remaining notes are on the crystal's structure and ground state.", "The gap of a halide in r²SCAN+rVV10 is typically 25 to 35% too narrow, by our tests.", "With spin–orbit coupling a gap in r²SCAN+rVV10 is usually too narrow, so it needn't be nearer the real one than the gap without."], "values": {"mean_charges_e": {"K": 0.84, "Na": 0.87, "Li": 0.89, "I": -0.86}, "mean_basin_volumes_Å3": {"K": 22.9, "Na": 10.3, "Li": 4.0, "I": 57.3}}, "structure": {"cell": {"a": 9.418, "b": 4.602, "c": 10.336, "beta": 104.65}, "sites": [["K", "2e", 0.1959, 0.25, 0.2284], ["Na", "2e", 0.6578, 0.25, 0.1324], ["Li", "2e", 0.0958, 0.25, 0.6067], ["I", "2e", 0.1016, 0.25, 0.8669], ["I", "2e", 0.5497, 0.25, 0.8197], ["I", "2e", 0.7947, 0.25, 0.4798]], "relaxed_in": "r²SCAN+rVV10", "starting_structure": "a calculated one from the Alexandria database"}, "ground_state": {"method": "r²SCAN+rVV10", "program": "our DFT code", "energy_above_hull_meV_per_atom": 25, "magnetic_order": "none"}, "notes_on_the_results": {"notes": ["The basins leave out 4% of the cell, where the density is under 0.001 electrons per bohr³."]}, "run_times": {"this_property": ["Our DFT code, r²SCAN+rVV10 single point with Bader charges (12 atoms, 80 k-points): 6 s on 16 vCPUs (AMD EPYC)."]}}